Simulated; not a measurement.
{"formula": "C6H17Ag2N3O5S2", "space_group": "P2_1", "property": "effective masses", "method": {"name": "r²SCAN+rVV10 without spin–orbit coupling or phonons, as the bare bands' conductivity masses, averaged over each edge's carriers at 300 K", "program": "The DFT code and BoltzTraP2 26.3.1", "known_error": "We have no test on bands as narrow as its holes', whose masses depend strongly on the functional, and whose real carriers often hop as small polarons, while in our tests the electrons' masses of 12 semiconductors were 8% off HSE06's."}, "notes": ["The layers lie in the ab plane.", "A carrier's mass is the harmonic mean over directions.", "The distance to the next band is the least at one k-point, among the states within 0.1 eV of the edge.", "A density-of-states mass gives the effective density of states at 300 K, and can lie under the conductivity mass where a band isn't parabolic.", "Values are capped at 50 mₑ. A heavier mass is only rough, and the interpolation's noise can make it far too light.", "Coordinates of k are in the reciprocal axes of the conventional cell.", "The remaining notes are on the crystal's structure and ground state.", "r²SCAN+rVV10 puts Cu's and Ag's filled d levels too high, so such a compound's gap is typically 0.6 to 1.1 eV too narrow, and can close."], "values": {"electron_mass_mₑ": 1.2, "electron_masses_by_direction_mₑ": {"along b": 0.42, "along a": 22, "normal to the ab plane": "over 50"}, "electron_mass_within_layers_mₑ": 0.82, "electron_density_of_states_mass_mₑ": 2.9, "effective_density_of_conduction_states_at_300_K_per_cm3": 1.3e+20, "conduction_bottom_at": "Γ", "distance_to_the_next_conduction_band_eV": 0.25, "hole_mass_mₑ": 9.5, "hole_masses_by_direction_mₑ": {"along b": 3.2, "along a": "over 50", "normal to the ab plane": "over 50"}, "hole_mass_within_layers_mₑ": 6.3, "hole_density_of_states_mass_mₑ": 8.1, "effective_density_of_valence_states_at_300_K_per_cm3": 5.8e+20, "valence_top_at": "zone-boundary point k = (0, 0, 0.5)", "distance_to_the_next_valence_band_eV": 0.13}, "structure": {"cell": {"a": 9.131, "b": 4.695, "c": 16.043, "beta": 105.31}, "sites": [["Ag", "2a", 0.0942, -0.0038, 0.022], ["Ag", "2a", 0.3829, 0.6706, 0.0074], ["C", "2a", 0.1092, 0.4785, 0.2825], ["C", "2a", 0.1472, 0.5664, 0.1991], ["C", "2a", 0.2507, 0.3535, 0.3463], ["C", "2a", 0.2809, 0.7851, 0.7088], ["C", "2a", 0.3626, 0.8266, 0.805], ["C", "2a", 0.4852, 0.1711, 0.1803], ["O", "2a", 0.0519, 0.0366, 0.5376], ["O", "2a", 0.183, 0.594, 0.6889], ["O", "2a", 0.2838, 0.1025, 0.3296], ["O", "2a", 0.3213, 0.5052, 0.4074], ["O", "2a", 0.324, 0.9386, 0.6543], ["N", "2a", 0.0562, 0.7243, 0.3243], ["N", "2a", 0.2716, 0.7229, 0.8607], ["N", "2a", 0.4288, 0.4341, 0.5836], ["H", "2a", 0.0081, 0.8543, 0.5126], ["H", "2a", 0.0397, 0.3192, 0.7136], ["H", "2a", 0.0193, 0.3184, 0.2689], ["H", "2a", 0.0302, 0.6613, 0.381], ["H", "2a", 0.1429, 0.8755, 0.3373], ["H", "2a", 0.1543, -0.0086, 0.574], ["H", "2a", 0.1793, 0.3768, 0.1689], ["H", "2a", 0.1859, 0.8636, 0.8598], ["H", "2a", 0.2198, 0.5373, 0.8364], ["H", "2a", 0.2415, 0.7175, 0.2132], ["H", "2a", 0.3712, 0.6087, 0.5973], ["H", "2a", 0.385, 0.0537, 0.818], ["H", "2a", 0.3983, 0.2563, 0.6125], ["H", "2a", 0.4018, 0.4126, 0.5171], ["H", "2a", 0.4213, 0.265, 0.2219], ["H", "2a", 0.4556, 0.9751, 0.3906], ["H", "2a", 0.4949, 0.4471, 0.8015], ["S", "2a", 0.016, 0.2367, 0.8764], ["S", "2a", 0.3704, 0.1827, 0.0679]], "relaxed_in": "r²SCAN+rVV10", "starting_structure": "a measured one from the Crystallography Open Database"}, "ground_state": {"method": "r²SCAN+rVV10", "program": "dft", "energy_above_hull_meV_per_atom": 98, "magnetic_order": "none"}, "notes_on_the_results": {"notes": ["Electrons, whose edge lies at Γ: 0.42 mₑ along b, 22.5 along a and 670 normal to the ab plane, with a harmonic mean of 1.23. Within the layers the mass runs from 0.42 mₑ along b to 22.5 along a, with a harmonic mean of 0.82. Their density-of-states mass, with all bands and valleys, is 2.93 mₑ. At the edge's own wavevector, the next band lies 0.26 eV higher. Among the states within 0.1 eV of the edge, that vertical distance falls to about 0.25 eV.", "The valence band comes within 0.02 eV of its top at Γ too.", "Holes, whose edge lies at the zone-boundary point k = (0, 0, 0.5): 3.25 mₑ along b, 110 along a and 7900 normal to the ab plane, with a harmonic mean of 9.45. Within the layers the mass runs from 3.25 mₑ along b to 110 along a, with a harmonic mean of 6.31, or 6.10 with the heavier counted as 50. Their band comes within 0.02 eV of that edge at Γ, where the gap counts as direct. Their density-of-states mass, with all bands and valleys, is 8.09 mₑ. At the edge's own wavevector, the next band lies 0.15 eV lower. Among the states within 0.1 eV of the edge, that vertical distance falls to about 0.13 eV."]}, "run_times": {"this_property": ["r²SCAN+rVV10 single point with band energies, 6 runs (70 atoms, 18 k-points): from 14 s (bands at 1 k-point) to 4.7 min (bands at 320 k-points) on 16 vCPUs (AMD EPYC), summing to 15 min.", "BoltzTraP2, band interpolation and Boltzmann transport (70 atoms, 5 bands, 403 irreducible k-points): 2 s on 4 vCPUs (AMD EPYC).", "Together these used 3.9 vCPU-hours."]}}